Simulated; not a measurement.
{"formula": "HgIn2Se4", "space_group": "I-4", "property": "the gap and the moments in a hybrid functional", "method": {"name": "a hybrid functional, starting from the crystal as relaxed in r²SCAN+rVV10", "program": "dft", "settings": {"hybrid": "r2SCAN0"}, "run_in": "r²SCAN0", "as_run": ["The DFT code calculated the crystal as relaxed in r²SCAN+rVV10, with no atom moved, in r²SCAN0, which has 25% exact exchange at every range, with the rest of exchange and correlation from r²SCAN."], "in_general": "Bands and any moments are made self-consistent in the hybrid from the ground state's magnetic order, with atoms held and without spin–orbit coupling. The less a crystal screens, the more exact exchange it needs. In our tests against 125 nonmagnetic solids' measured gaps, HSE06 was mostly nearer where PBE0 gave under 5 eV, which averaged 0.5 too wide. PBE0 was nearer above. Beyond 6.5 eV both fell short. The DFT code gives the levels and the moments, and our own scripts find the band edges among them."}, "notes": ["The DFT code calculated the crystal as relaxed in r²SCAN+rVV10, with no atom moved, in r²SCAN0, which has 25% exact exchange at every range, with the rest of exchange and correlation from r²SCAN."], "values": {"band_gap_by_r²SCAN0_in_eV": 2.28}, "structure": {"cell": {"a": 5.877, "c": 11.575}, "sites": [["Hg", "2a", 0, 0, 0], ["In", "2b", 0, 0, 0.5], ["In", "2c", 0, 0.5, 0.25], ["Se", "8g", 0.2217, 0.2674, 0.639]], "relaxed_in": "r²SCAN+rVV10", "starting_structure": "a measured one from the Crystallography Open Database"}, "notes_on_the_results": {"notes": ["Band gap (r²SCAN0): 2.28 eV, direct, at Γ. r²SCAN+rVV10's own gap is 1.00 eV, and direct."]}, "run_times": {"this_calculation": ["r²SCAN0 single point (7 atoms, 75 k-points): 31 s on 16 vCPUs (Intel Xeon).", "r²SCAN0 single point with band energies (7 atoms, 75 k-points, bands at 1 k-point): 67 s on 16 vCPUs (Intel Xeon).", "Together these used 26 vCPU-minutes."]}}